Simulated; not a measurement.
{"formula": "ZrTi7N8", "space_group": "Fm-3m", "property": "core-level binding energy in X-ray photoemission", "of": {"line": "Zr 3d5/2"}, "method": {"name": "HSE06 without the valence electrons' spin–orbit coupling, with a core electron lifted to the Fermi level on one atom in a supercell of 64 atoms, and the valence electrons relaxed (ΔSCF)", "program": "dft", "known_error": "In our tests without moments, this calculation in HSE06 put 15 measured lines of elements past Ti too low by 0.4 to 2.8 eV, so only differences between one element's crystals should be set against measurements."}, "notes": ["The energies are the calculation's own, with no measured line to set their scale. In the supercell, the DFT code's search for a lower state of the electrons was off. Satellites, vibrations and surfaces are left out."], "structure": {"cell": {"a": 8.569}, "sites": [["Zr", "4a", 0, 0, 0], ["Ti", "4b", 0.5, 0.5, 0.5], ["Ti", "24d", 0, 0.25, 0.25], ["N", "8c", 0.25, 0.25, 0.25], ["N", "24e", 0.2561, 0, 0]], "relaxed_in": "r²SCAN", "starting_structure": "an ordered model of a disordered alloy, made by putting other elements into a structure from the Materials Project or the Crystallography Open Database and relaxing it with the learned potential PET-OMat"}, "values": {"binding_energy_from_the_fermi_level_eV": 178.57, "counted_from": "the Fermi level"}, "ground_state": {"method": "r²SCAN", "program": "dft", "energy_above_hull_meV_per_atom": 33, "magnetic_order": "none"}, "notes_on_the_results": {"notes": ["The same calculation in plain r²SCAN gives 179.90 eV. Part of that difference is the core's own, and alike in all of the element's crystals."]}, "run_times": {"this_property": ["HSE06 single point (16 atoms, 6×6×6 k-mesh): 1.7 min on 16 vCPUs (AMD EPYC).", "HSE06 ΔSCF core-level binding energy from a ground state and a spin-polarised core-hole run (64 atoms, 54 k-points): 18 min on 32 vCPUs (AMD EPYC).", "r²SCAN single point (16 atoms, 6×6×6 k-mesh): 8 s on 4 vCPUs (AMD EPYC).", "r²SCAN ΔSCF core-level binding energy from a ground state and a spin-polarised core-hole run (64 atoms, 54 k-points): 63 s on 16 vCPUs (AMD EPYC).", "Together these used 10 vCPU-hours."]}}